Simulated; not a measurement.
{"formula": "Ca3NiSn3", "space_group": "C2/m", "property": "electric field gradients and quadrupole couplings", "method": {"name": "r²SCAN", "program": "our DFT code", "known_error": "In our tests on 74 crystals, 83 quadrupole couplings of various elements lay typically 10% from the measured ones, and within 25% four times in five, though small ones can be far off."}, "notes": ["The gradients are for atoms at rest. Vzz is the tensor's principal value of largest size. A coupling is the size of eQVzz/h, for the isotope's tabulated quadrupole moment Q (Stone, IAEA, INDC(NDS)-0833, 2021). A site's number counts its element's sites in the structure's order.", "Spin–orbit coupling is left out, which can move the gradients at and beside Sn. In our tests it moved some heavy elements' by next to nothing, and Bi's in Bi₂Se₃ by over half.", "The gradient at Ni is less sure than the known error says. In our repeats of gradients over 0.3 × 10²¹ V/m² that passed our other checks, our DFT code's and VASP's sizes differed by over a quarter at 17 of 48 sites of Ni and 12 of 44 of Ir, against 4% of all others."], "caution": "Some of these results are doubtful; see the notes after them.", "structure": {"cell": {"a": 11.223, "b": 4.613, "c": 15.069, "beta": 110.06}, "sites": [["Ca", "4i", 0.0279, 0, 0.3876], ["Ca", "4i", 0.0946, 0, 0.917], ["Ca", "4i", 0.2444, 0, 0.2363], ["Ni", "4i", 0.2547, 0, 0.601], ["Sn", "4i", 0.3465, 0, 0.4586], ["Sn", "4i", 0.3812, 0, 0.9214], ["Sn", "4i", 0.4574, 0, 0.7537]], "relaxed_in": "r²SCAN", "starting_structure": "a calculated one from the Alexandria database"}, "values": {"sites": {"Ca1": {"Vzz_1e21_V_per_m2": -0.6, "asymmetry": 0.63, "Vzz_axis": "at 59° to its shortest bond (to Sn)", "isotope": "43Ca", "quadrupole_coupling_size_MHz": 0.596, "highest_NQR_line_MHz": 0.122}, "Ca2": {"Vzz_1e21_V_per_m2": 0.64, "asymmetry": 0.27, "Vzz_axis": "along b", "isotope": "43Ca", "quadrupole_coupling_size_MHz": 0.635, "highest_NQR_line_MHz": 0.135}, "Ca3": {"Vzz_1e21_V_per_m2": -0.86, "asymmetry": 0.83, "Vzz_axis": "towards a neighbouring Sn", "isotope": "43Ca", "quadrupole_coupling_size_MHz": 0.848, "highest_NQR_line_MHz": 0.168}, "Ni": {"Vzz_1e21_V_per_m2": 2.24, "asymmetry": 0.01, "isotope": "61Ni", "quadrupole_coupling_size_MHz": 8.78, "highest_NQR_line_MHz": 4.39}, "Sn1": {"Vzz_1e21_V_per_m2": 15.4, "asymmetry": 0.77}, "Sn2": {"Vzz_1e21_V_per_m2": 14.8, "asymmetry": 1.0}, "Sn3": {"Vzz_1e21_V_per_m2": 18.4, "asymmetry": 0.03}}}, "ground_state": {"method": "r²SCAN", "program": "our DFT code", "energy_above_hull_meV_per_atom": 0, "magnetic_order": "none"}, "notes_on_the_results": {"notes": ["At Ni, Sn1, Sn2 and Sn3, a coarser mesh of k-points may change the gradient by up to a quarter, or by 0.04 × 10²¹ V/m² where it is small.", "Where the asymmetry is near 1, Vzz's sign and axis say little."]}, "run_times": {"this_property": ["Our DFT code, r²SCAN single point with electric field gradients, 2 runs (14 atoms): 19 s (288 k-points) and 34 s (540 k-points) on 16 vCPUs (AMD EPYC)."]}}